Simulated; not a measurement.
{"formula": "Ca3OsO6", "space_group": "P2_1/c", "property": "altermagnetism and spin splitting", "method": {"name": "r²SCAN", "program": "dft", "known_error": "Its classing of a given order agreed with a second analysis for all 137 antiferromagnets in our tests, so it is as sure as the calculated order and structure."}, "notes": ["These values belong to the calculated collinear order, which may well not be the real one, and another order would have others.", "The values leave out spin–orbit coupling.", "The remaining notes are on the crystal's structure and ground state.", "The measured crystal that matches it was made under high pressure, and may be only metastable at normal pressure.", "The magnetic orders were compared without spin–orbit coupling, which is strong on Os, and can change which is lowest.", "r²SCAN can choose the wrong magnetic order, or give one to a crystal that really has none."], "caution": "The crystal's structure or ground state is in some doubt; see the notes after the results.", "values": {"is_altermagnet": false, "largest_spin_moment_within_a_sphere_μB": 0.89, "best_other_order_less_best_altermagnet_meV_per_magnetic_atom": -34}, "structure": {"cell": {"a": 5.531, "b": 5.797, "c": 9.658, "beta": 124.6}, "sites": [["Ca", "2a", 0, 0, 0], ["Ca", "4e", 0.2249, 0.0614, 0.7447], ["Os", "2d", 0.5, 0, 0.5], ["O", "4e", 0.1603, 0.1811, 0.4434], ["O", "4e", 0.2654, 0.7261, 0.4321], ["O", "4e", 0.3889, 0.0478, 0.2745]], "relaxed_in": "r²SCAN", "starting_structure": "a measured one from the Crystallography Open Database"}, "ground_state": {"method": "r²SCAN", "program": "dft", "energy_above_hull_meV_per_atom": 0, "magnetic_order": "antiferromagnetic"}, "notes_on_the_results": {"notes": ["In the calculated order, spins are opposed in all of the Os–Os pairs at 5.53 Å and in all at 5.63 Å. The real crystal's pattern can be another.", "It isn't an altermagnet, since a translation takes one spin's atoms to the other's, which makes the two spins' bands the same at every k-point. Of the orders that were searched, the best altermagnet lies 34 meV per Os higher. That compares the best order of each sort on the structure and k-points of the search's rougher runs, and so leaves out what each gains by relaxing.", "The remaining notes are on the crystal's structure and ground state.", "The ground state's band edges weren't searched for again with spin–orbit coupling, so its gap with that may be too wide.", "Without a U, the gap in r²SCAN of a compound with moments on an open d shell can be several times too narrow."]}}